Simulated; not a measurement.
{"material": "amorphous SiO₂/largely crystalline HfO₂ with an oxide layer of 50% B and 50% Ce", "family": "dipole layers between amorphous silica and largely crystalline hafnia", "design": {"dopant": "B", "codopant": "Ce", "share": 50}, "added_cations_1e14_per_cm2": {"B": 3.63, "Ce": 3.63}, "method": "Learned potentials made this structure. NEP89 quenched the two films, and PET-MAD relaxed them, and then, with every mass set to 25 u, melted the middle of the stack at 5000 K, held it at 3200 K for 4.5 ps, cooled it to 1400 K in 9 ps and then to 100 K, and relaxed it. r²SCAN at 500 eV (PAW, Γ point, dipole correction) then relaxed it for up to 12 steps, towards 0.12 eV/Å. Atoms tagged 0 stayed where the potentials put them, and those tagged 2 moved as one body. The undoped stacks' and crystalline oxides' values were calculated beforehand in the DFT code, with the same PAW files. A threshold shift is the vacuum step of a blank, which is the same stack with a layer of HfO₂, less this stack's.", "check_against_measurements": "This method missed its check: for six elements, differences between mean shifts were 0.32 V off, where 0.25 was allowed and predicting no change gives 0.44. That supports a large change's direction, and not its size. The other quantities are unchecked. No measured shift was compared for B. No measured shift was compared for Ce.", "limits": "There is no silicon channel, gate metal or fixed charge, and the layer was put at the interface by hand. The potentials have no explicit long-range electrostatics. PET-MAD's energies favour large dipoles more than r²SCAN's do, so it probably exaggerates differences between layers. The slab's free faces can set its gap. The melt's height is fixed by an assumed volume for each oxide, which the added thickness mostly repeats.", "note": "This is one small glass. Its step scatters from glass to glass by 0.6 to 1.2 V, depending on the layer, so only the mean of many is a prediction. A state's shares are as the DFT code divides it among the atoms, and another division would give other shares.", "zero_of_the_shifts": "The blank only adds HfO₂ to HfO₂, which should shift nothing, yet its vacuum step lies 0.26 ± 0.05 V from that of the stack with no layer, for an unknown cause. So the zero of these shifts is unsure by about that much, and those from the blank were mostly more negative than the measured ones.", "threshold_shift_of_all_cells_V": {"mean": -0.518, "standard_error": 0.064, "cells": 124, "mean_from_the_stack_with_no_layer": -0.257}, "r2SCAN": {"vacuum_step_hafnia_less_silica_eV": -0.139, "slab_gap_eV": 0.703, "highest_filled_state_shares": {"O": 0.94, "Si": 0.0, "Hf": 0.05, "Ce": 0.01, "B": 0.0}, "lowest_empty_state_shares": {"O": 0.04, "Si": 0.0, "Hf": 0.0, "Ce": 0.96, "B": 0.0}, "threshold_shift_V": -1.637, "largest_force_left_eV_per_angstrom": 0.107, "dopants": {"B": {"effective_coordination_number": 3.21, "oxygen_bond_angstrom": 1.397, "share_of_its_oxygens_on_Si": 0.54, "share_of_its_oxygens_on_Hf": 0.54}, "Ce": {"effective_coordination_number": 3.41, "oxygen_bond_angstrom": 2.118, "share_of_its_oxygens_on_Si": 0.69, "share_of_its_oxygens_on_Hf": 0.5}}, "Si_O_Si_bridges": 37, "oxygens_on_one_Si": 22, "O_O_bonds": 0}, "structure_from_the_learned_potentials": {"cell_angstrom": [10.5, 10.5, 30.0], "elements": "O O Si O Si Si Si O O O O Si O O O O O O O Si O Si O Si O Si Si O O Si O Si O O O O O Si O O Si O Si Si O O Si O O O O Si Si O O O Si O Si O O O O O O O O Si O Si Si O O O O O Hf O O Hf Hf Hf O O Hf O O O O O Hf O O Hf Hf Hf Hf O O O O O Hf O Hf O O O Hf O O O O O O O Hf Hf Hf Hf Hf O Hf Hf O O O O O O Hf O O Hf O O O Hf O O Hf O O O O O O Ce B Ce B O O O O B O B O Ce O O O O O Ce", "tags": "1010111001001001011010101001001001000011101110100000010011100111011000101121211111112112222112121211112112212112222211111121211111112111122111111111111111111111111111", "positions_angstrom": [[3.385, 1.224, 10.216], [4.858, 1.587, 7.926], [4.975, 6.86, 9.798], [4.294, 5.002, 7.004], [8.332, 3.781, 10.283], [4.202, 1.071, 12.698], [1.674, 0.359, 16.512], [9.667, 4.363, 6.408], [8.791, 8.791, 8.552], [5.038, 8.538, 17.906], [9.619, 6.216, 8.072], [8.195, 3.984, 7.029], [4.249, 5.795, 10.842], [8.882, 0.385, 5.457], [7.023, 5.058, 6.673], [7.135, 4.69, 10.863], [2.601, 3.229, 6.192], [6.948, 10.432, 10.919], [8.062, 2.316, 10.986], [2.325, 1.642, 6.293], [0.608, 3.609, 13.207], [7.65, 1.052, 6.303], [6.418, 8.949, 12.962], [9.894, 7.629, 8.808], [7.615, 9.345, 15.84], [5.708, 5.776, 7.261], [1.197, 8.036, 6.532], [2.116, 7.138, 11.449], [0.794, 8.129, 8.13], [0.125, 5.529, 6.978], [5.652, 8.09, 10.594], [8.999, 10.402, 8.557], [2.305, 1.253, 7.896], [2.817, 4.389, 20.068], [0.942, 1.291, 5.55], [7.701, 0.554, 7.855], [5.988, 5.991, 8.848], [3.509, 1.893, 8.803], [8.937, 0.328, 12.72], [10.459, 7.005, 12.951], [2.808, 5.712, 11.649], [0.524, 9.231, 5.68], [5.856, 9.412, 11.527], [5.678, 8.049, 14.081], [0.577, 2.299, 10.884], [8.339, 3.732, 8.626], [0.522, 3.748, 11.602], [3.242, 3.494, 8.812], [4.696, 9.592, 7.369], [5.389, 7.23, 6.599], [7.774, 2.646, 6.25], [4.857, 0.524, 6.668], [4.173, 8.086, 7.276], [9.704, 4.404, 10.906], [3.883, 7.493, 8.77], [3.593, 0.827, 5.684], [8.32, 0.742, 11.303], [3.895, 6.106, 15.434], [0.631, 6.083, 16.259], [1.544, 5.079, 7.638], [6.196, 0.616, 5.769], [0.798, 9.264, 11.904], [5.013, 2.386, 12.233], [10.145, 7.409, 10.378], [0.556, 6.672, 5.911], [9.368, 0.301, 10.083], [1.837, 4.58, 11.097], [10.387, 0.167, 6.037], [2.803, 8.039, 6.416], [2.924, 4.26, 7.407], [0.596, 7.699, 11.652], [10.269, 0.291, 7.647], [5.043, 2.739, 21.01], [8.416, 0.911, 21.744], [6.007, 4.466, 22.719], [5.868, 4.755, 18.783], [1.732, 6.212, 23.696], [4.912, 6.242, 21.274], [9.537, 6.025, 16.119], [1.81, 6.061, 19.531], [8.014, 7.29, 16.072], [6.684, 9.889, 17.777], [5.694, 0.695, 18.923], [8.381, 8.042, 21.795], [9.417, 0.964, 23.474], [0.425, 1.331, 19.584], [8.318, 0.59, 17.91], [6.005, 0.966, 22.727], [8.203, 2.713, 23.821], [3.062, 7.964, 23.658], [6.895, 6.218, 22.101], [4.045, 3.351, 15.344], [7.663, 6.24, 20.238], [1.732, 9.71, 23.7], [3.954, 7.953, 21.793], [6.896, 2.715, 22.102], [2.016, 2.68, 19.036], [8.201, 6.208, 23.816], [3.468, 5.979, 18.074], [0.377, 0.285, 15.51], [3.855, 3.14, 18.16], [1.737, 1.913, 17.03], [9.419, 4.464, 23.461], [4.758, 8.925, 15.092], [6.096, 2.126, 15.306], [3.058, 0.962, 23.647], [10.481, 2.706, 22.758], [6.169, 3.066, 16.997], [6.896, 9.716, 22.104], [8.475, 4.36, 21.714], [2.424, 6.251, 21.765], [8.201, 9.71, 23.827], [10.48, 6.211, 22.76], [10.479, 9.71, 22.769], [6.005, 7.966, 22.728], [0.692, 4.459, 24.534], [3.904, 4.479, 21.789], [3.939, 0.973, 21.787], [9.01, 10.395, 14.758], [9.159, 4.724, 19.805], [5.732, 2.59, 18.959], [10.145, 9.438, 19.871], [9.417, 7.964, 23.47], [8.758, 7.931, 19.776], [3.06, 4.466, 23.646], [2.574, 8.039, 19.767], [4.805, 0.751, 14.196], [2.411, 9.767, 21.783], [5.41, 0.39, 16.346], [8.201, 4.797, 18.132], [4.596, 4.691, 16.982], [4.894, 9.688, 21.31], [0.692, 0.964, 24.543], [8.962, 0.78, 19.71], [9.521, 8.28, 14.704], [1.153, 6.777, 17.622], [10.261, 6.478, 19.908], [1.731, 2.711, 23.694], [0.691, 7.958, 24.541], [7.493, 9.64, 20.042], [1.594, 9.952, 19.817], [6.489, 5.874, 16.873], [7.927, 8.041, 17.966], [2.649, 2.686, 21.93], [2.95, 1.021, 19.9], [4.566, 7.062, 13.328], [1.347, 4.644, 16.007], [5.835, 4.355, 12.49], [6.907, 5.176, 17.989], [1.53, 0.522, 11.062], [4.495, 10.354, 15.379], [4.451, 10.169, 11.851], [1.713, 9.804, 17.768], [6.761, 6.991, 14.565], [7.636, 2.621, 20.011], [3.84, 6.179, 14.1], [7.884, 1.446, 15.042], [0.025, 7.495, 14.239], [6.613, 3.79, 14.161], [3.336, 7.983, 17.177], [2.608, 1.342, 12.886], [3.053, 10.406, 15.727], [1.098, 7.118, 15.03], [3.169, 5.255, 13.232], [0.509, 4.128, 19.175], [2.034, 3.098, 14.782]]}, "structure_after_r2SCAN": {"cell_angstrom": [10.5, 10.5, 30.0], "elements": "O O Si O Si Si Si O O O O Si O O O O O O O Si O Si O Si O Si Si O O Si O Si O O O O O Si O O Si O Si Si O O Si O O O O Si Si O O O Si O Si O O O O O O O O Si O Si Si O O O O O Hf O O Hf Hf Hf O O Hf O O O O O Hf O O Hf Hf Hf Hf O O O O O Hf O Hf O O O Hf O O O O O O O Hf Hf Hf Hf Hf O Hf Hf O O O O O O Hf O O Hf O O O Hf O O Hf O O O O O O Ce B Ce B O O O O B O B O Ce O O O O O Ce", "tags": "1010111001001001011010101001001001000011101110100000010011100111011000101121211111112112222112121211112112212112222211111121211111112111122111111111111111111111111111", "positions_angstrom": [[3.358, 1.229, 10.216], [4.858, 1.587, 7.926], [4.979, 6.856, 9.79], [4.294, 5.002, 7.004], [8.312, 3.769, 10.282], [4.216, 1.071, 12.619], [1.704, 0.307, 16.416], [9.667, 4.363, 6.408], [8.791, 8.791, 8.552], [5.144, 8.438, 17.826], [9.619, 6.216, 8.072], [8.195, 3.984, 7.029], [4.246, 5.785, 10.809], [8.882, 0.385, 5.457], [7.023, 5.058, 6.673], [7.101, 4.655, 10.876], [2.601, 3.229, 6.192], [6.999, 10.402, 10.882], [8.084, 2.292, 10.957], [2.325, 1.642, 6.293], [0.632, 3.543, 13.149], [7.65, 1.052, 6.303], [6.428, 8.939, 12.929], [9.894, 7.629, 8.808], [7.563, 9.233, 15.698], [5.708, 5.776, 7.261], [1.197, 8.036, 6.532], [2.128, 7.156, 11.376], [0.794, 8.129, 8.13], [0.125, 5.529, 6.978], [5.687, 8.075, 10.567], [8.999, 10.402, 8.557], [2.305, 1.253, 7.896], [2.87, 4.327, 19.96], [0.942, 1.291, 5.55], [7.701, 0.554, 7.855], [5.988, 5.991, 8.848], [3.509, 1.893, 8.803], [8.982, 0.315, 12.694], [10.496, 6.929, 12.901], [2.799, 5.721, 11.6], [0.524, 9.231, 5.68], [5.891, 9.402, 11.491], [5.681, 8.013, 14.028], [0.601, 2.319, 10.794], [8.339, 3.732, 8.626], [0.522, 3.749, 11.558], [3.242, 3.494, 8.812], [4.696, 9.592, 7.369], [5.389, 7.23, 6.599], [7.774, 2.646, 6.25], [4.857, 0.524, 6.668], [4.173, 8.086, 7.276], [9.684, 4.401, 10.898], [3.883, 7.493, 8.77], [3.593, 0.827, 5.684], [8.351, 0.726, 11.289], [3.932, 6.075, 15.354], [0.68, 6.045, 16.169], [1.544, 5.079, 7.638], [6.196, 0.616, 5.769], [0.813, 9.251, 11.917], [4.976, 2.44, 12.217], [10.136, 7.428, 10.374], [0.556, 6.672, 5.911], [9.41, 0.295, 10.072], [1.815, 4.603, 11.041], [10.387, 0.167, 6.037], [2.803, 8.039, 6.416], [2.924, 4.26, 7.407], [0.607, 7.686, 11.634], [10.269, 0.291, 7.647], [5.1, 2.67, 20.89], [8.467, 0.839, 21.604], [6.068, 4.394, 22.587], [5.925, 4.686, 18.665], [1.793, 6.141, 23.564], [4.977, 6.168, 21.148], [9.591, 5.961, 15.981], [1.852, 5.997, 19.452], [8.023, 7.185, 15.962], [6.741, 9.8, 17.69], [5.781, 0.637, 18.81], [8.435, 7.973, 21.662], [9.478, 0.892, 23.342], [0.481, 1.269, 19.486], [8.419, 0.464, 17.754], [6.066, 0.894, 22.594], [8.264, 2.642, 23.688], [3.123, 7.892, 23.525], [6.956, 6.147, 21.969], [4.098, 3.33, 15.201], [7.719, 6.165, 20.106], [1.794, 9.638, 23.567], [4.033, 7.884, 21.686], [6.957, 2.643, 21.969], [2.07, 2.63, 18.969], [8.262, 6.136, 23.684], [3.498, 5.923, 17.973], [0.402, 0.237, 15.426], [3.888, 3.082, 18.036], [1.771, 1.868, 16.919], [9.48, 4.392, 23.329], [4.747, 8.878, 15.033], [6.12, 2.05, 15.229], [3.119, 0.89, 23.515], [10.542, 2.634, 22.626], [6.213, 2.996, 16.896], [6.957, 9.644, 21.972], [8.528, 4.287, 21.585], [2.491, 6.206, 21.628], [8.262, 9.638, 23.695], [10.541, 6.14, 22.628], [10.54, 9.638, 22.637], [6.066, 7.894, 22.596], [0.754, 4.387, 24.402], [3.978, 4.409, 21.674], [4.004, 0.896, 21.666], [9.011, 10.33, 14.742], [9.197, 4.638, 19.676], [5.778, 2.524, 18.856], [10.199, 9.376, 19.749], [9.479, 7.892, 23.338], [8.83, 7.852, 19.654], [3.121, 4.394, 23.514], [2.63, 7.99, 19.598], [4.832, 0.704, 14.097], [2.483, 9.683, 21.653], [5.421, 0.336, 16.261], [8.261, 4.744, 17.993], [4.622, 4.634, 16.902], [4.965, 9.616, 21.18], [0.753, 0.892, 24.411], [9.024, 0.702, 19.573], [9.558, 8.242, 14.621], [1.198, 6.734, 17.528], [10.312, 6.401, 19.796], [1.792, 2.639, 23.562], [0.752, 7.887, 24.409], [7.549, 9.56, 19.894], [1.644, 9.892, 19.721], [6.527, 5.8, 16.748], [8.026, 7.961, 17.826], [2.696, 2.611, 21.789], [3.01, 0.948, 19.771], [4.532, 7.076, 13.254], [1.416, 4.612, 15.913], [5.843, 4.414, 12.55], [6.961, 5.098, 17.862], [1.479, 0.518, 11.04], [4.506, 10.312, 15.294], [4.497, 10.189, 11.756], [1.76, 9.747, 17.654], [6.745, 6.897, 14.431], [7.7, 2.561, 19.863], [3.819, 6.186, 14.032], [7.912, 1.395, 14.986], [0.062, 7.449, 14.182], [6.706, 3.729, 14.102], [3.386, 7.938, 17.141], [2.61, 1.294, 12.815], [3.065, 10.42, 15.588], [1.152, 7.098, 14.958], [3.134, 5.27, 13.175], [0.561, 4.071, 19.057], [2.057, 3.014, 14.745]]}, "run_times": ["melt and quench of 2 cells with the learned potential PET-MAD, 64 runs (166 atoms): 3,548 to 6,232 s each on 4 vCPUs (AMD EPYC, Intel Xeon).", "r²SCAN relaxation, 127 runs (166 atoms): 503 to 9,206 s each on 16 vCPUs (AMD EPYC, Intel Xeon).", "HSE06 single point, 4 runs (166 atoms): 653 to 1,732 s each on 16 vCPUs (AMD EPYC, Intel Xeon)."]}